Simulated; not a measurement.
{"formula": "CaIn2Sn2", "space_group": "Cmcm", "property": "electric field gradients and quadrupole couplings", "method": {"name": "r²SCAN", "program": "dft", "known_error": "In our tests on 74 crystals, 83 quadrupole couplings of various elements lay typically 10% from the measured ones, and within 25% four times in five, though small ones can be far off."}, "notes": ["The gradients are for atoms at rest. Vzz is the tensor's principal value of largest size. A coupling is the size of eQVzz/h, for the isotope's tabulated quadrupole moment Q (Stone, IAEA, INDC(NDS)-0833, 2021). A site's number counts its element's sites in the structure's order.", "Spin–orbit coupling is left out, which can move the gradients at and beside In and Sn. In our tests it moved some heavy elements' by next to nothing, and Bi's in Bi₂Se₃ by over half.", "The remaining notes are on the crystal's structure and ground state.", "r²SCAN puts grey tin, the reference for Sn, about 0.1 eV per atom too far below white tin, the metal (against the real difference in Mehl et al., arXiv:2010.07168). So a metal's formation energy can be about 0.1 eV too high for each Sn atom, as our fit to measured intermetallics also finds, with a wide scatter. That changes its energy above the hull only where elemental Sn is a competing phase."], "caution": "Some of these results are doubtful; see the notes after them.", "structure": {"cell": {"a": 4.662, "b": 24.852, "c": 4.575}, "sites": [["Ca", "4c", 0, 0.1494, 0.25], ["In", "4c", 0, 0.5481, 0.25], ["In", "4c", 0, 0.9533, 0.25], ["Sn", "4c", 0, 0.356, 0.25], ["Sn", "4c", 0, 0.7497, 0.25]], "relaxed_in": "r²SCAN", "starting_structure": "a calculated one from the Alexandria database"}, "values": {"sites": {"Ca": {"Vzz_1e21_V_per_m2": 0.71, "asymmetry": 0.08, "isotope": "43Ca", "quadrupole_coupling_size_MHz": 0.698, "highest_NQR_line_MHz": 0.15}, "In1": {"Vzz_1e21_V_per_m2": -2.63, "asymmetry": 0.4, "Vzz_axis": "along b", "isotope": "115In", "quadrupole_coupling_size_MHz": 49.0, "highest_NQR_line_MHz": 8.06}, "In2": {"Vzz_1e21_V_per_m2": 1.34, "asymmetry": 0.72, "Vzz_axis": "along a", "isotope": "115In", "quadrupole_coupling_size_MHz": 25.0, "highest_NQR_line_MHz": 3.98}, "Sn1": {"Vzz_1e21_V_per_m2": 20.2, "asymmetry": 0.01}, "Sn2": {"Vzz_1e21_V_per_m2": -3.81, "asymmetry": 0.29}}}, "ground_state": {"method": "r²SCAN", "program": "dft", "energy_above_hull_meV_per_atom": 101, "magnetic_order": "none"}, "notes_on_the_results": {"notes": ["At In1, a coarser mesh of k-points changes the gradient by 5%.", "At In2, a coarser mesh of k-points changes the gradient by 12%.", "By Löwdin's projections, In1's p orbital along the axis of Vzz holds 0.65 electrons, and the two across it 0.61 each on average; In2's p orbital along the axis of Vzz holds 0.58 electrons, and the two across it 0.63 each on average. These counts move charge from anions to cations, so they compare only between sites with like neighbours, and to about 0.03 electron. In our tests an imbalance of under 0.2 electron followed the gradient poorly.", "At Ca, Sn1 and Sn2, a coarser mesh of k-points may change the gradient by up to a quarter, or by 0.04 × 10²¹ V/m² where it is small."]}, "run_times": {"this_property": ["r²SCAN single point with electric field gradients, 2 runs (10 atoms): 18 s (704 k-points) and 28 s (1,620 k-points) on 16 vCPUs (AMD EPYC).", "r²SCAN single point (10 atoms, 324 k-points): 37 s on 4 vCPUs (AMD EPYC).", "Together these used 15 vCPU-minutes."]}}